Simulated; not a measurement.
{"formula": "MgNi2(SeO3)2Cl2", "space_group": "C2/m", "property": "relaxed structure and formation energy", "method": {"name": "r²SCAN+U (U = 2.4 eV on Ni)", "program": "dft", "known_error": "On oxides and halides with a U in our tests, it missed measured formation enthalpies by 0.03 eV per atom and volumes by 1% on average. Its competing phases and elements may have used any of our builds. Put on one zero, their energies agreed within 0.13 meV per atom in nine of ten, but about one magnetic run in fifty ended in another state."}, "notes": ["A learned potential took the relaxation's first steps, and DFT finished it. No distortion of lower symmetry was looked for, except any that an order of spins or orbitals brings, so the crystal may be unstable against one.", "The hull is built from a list of measured and predicted phases of these elements, in the same method. Most of those were relaxed by a learned potential and then loosely by DFT, which in a few left the potential's cell as it was.", "The energies of the metals with a U, and of O₂, F₂ and Cl₂, each have a shift that is fitted to measured formation enthalpies.", "A label such as O1 counts that element's sites, in the structure's order.", "Our list of phases has no other structure of this formula, so none was compared.", "Its gap is called direct or indirect in the zone of the magnetic cell, which is twice as large as the crystal's primitive cell and folds its bands.", "In our tests on oxides of divalent Mn or Ni, the gap in r²SCAN with a U was mostly too narrow, by up to 1.8 eV.", "r²SCAN+U can choose the wrong magnetic order, or give one to a crystal that really has none."], "structure": {"cell": {"a": 9.313, "b": 6.46, "c": 7.03, "beta": 117.41}, "sites": [["Mg", "2a", 0, 0, 0], ["Ni", "4i", 0.4694, 0, 0.2147], ["Se", "4i", 0.1444, 0, 0.7244], ["Cl", "4i", 0.3011, 0, 0.3868], ["O", "4i", 0.3475, 0, 0.8835], ["O", "8j", 0.0714, 0.1879, 0.8312]], "relaxed_in": "r²SCAN+U (U = 2.4 eV on Ni)", "before_relaxation": {"source": "a calculated one from the Open Quantum Materials Database", "space_group": "C2/m", "cell": {"a": 9.278, "b": 6.421, "c": 7.029, "beta": 116.85}, "sites": [["Mg", "2a", 0, 0, 0], ["Ni", "4i", 0.4661, 0, 0.2136], ["Se", "4i", 0.145, 0, 0.7192], ["Cl", "4i", 0.2986, 0, 0.3856], ["O", "4i", 0.3497, 0, 0.8806], ["O", "8j", 0.069, 0.19, 0.8277]]}}, "values": {"formation_energy_eV_per_atom": -1.316, "energy_above_hull_meV_per_atom": 66, "band_gap_eV": 3.53, "gap_is_direct": false, "least_direct_gap_eV": 3.58, "density_g_per_cm3": 4.13, "volume_Å3_per_atom": 14.44, "magnetic_order": "antiferromagnetic", "kind_of_order_is_decided_in_this_method": true, "net_moment_μB_per_formula_unit": 0.0, "dimensions_of_bonding": 3, "is_polar": false, "nearest_neighbours_Å": {"Se–O": 1.7, "Mg–O": 2.01, "Ni–O": 2.05, "Ni–Cl": 2.38}, "neighbours": {"Mg": "4 O at 2.01 Å and 2 Cl at 2.87 Å [MgO₄Cl₂ octahedron, uneven bonds, angles 74 to 106°]", "Ni": "4 O (2 at 2.05, 1 at 2.07 and 1 at 2.11 Å) and 2 Cl at 2.38 and 2.63 Å [NiO₄Cl₂ octahedron, uneven bonds, angles 75 to 115°]", "Se": "3 O (1 at 1.70 and 2 at 1.72 Å) [SeO₃ trigonal pyramid]", "Cl": "2 Ni at 2.38 and 2.63 Å and 1 Mg at 2.87 Å", "O1": "1 Se at 1.70 Å and 2 Ni at 2.07 and 2.11 Å", "O2": "1 Se at 1.72 Å, 1 Mg at 2.01 Å and 1 Ni at 2.05 Å"}, "shortest_distances_of_other_pairs_Å": {"Mg–Se": 2.82, "Ni–Ni": 3.32, "Mg–Ni": 3.63}, "lowest_mixture_of_other_formulas": [{"formula": "MgSeO3", "space_group": "C2/c", "share_of_atoms": 0.385, "formation_energy_eV_per_atom": -1.879, "structure_is_by_analogy": true}, {"formula": "NiSeO3", "space_group": "C2/c", "share_of_atoms": 0.385, "formation_energy_eV_per_atom": -1.089, "structure_is_from": "the Materials Project"}, {"formula": "NiCl2", "space_group": "R-3m", "share_of_atoms": 0.231, "formation_energy_eV_per_atom": -1.044, "structure_is_from": "the Materials Project"}], "energy_above_that_mixture_meV_per_atom": 66}, "notes_on_the_results": {"notes": ["Through its 2 Cl and 4 O, Mg shares edges with 2 Se, and corners with 8 Ni. Through its 2 Cl and 4 O, Ni shares edges with 2 Ni, and corners with 4 Mg and 4 Se. Through its 3 O, Se shares an edge with 1 Mg, and corners with 4 Ni.", "The formation energy is relative to hcp Mg, Ni's fitted energy, trigonal Se, Cl₂'s fitted energy and O₂'s fitted energy.", "Occupations of the d shells' natural orbitals, out of 1 for each spin, with U = 2.4 eV on Ni: Ni, majority 1.00 × 4, 0.99 and minority 1.00 × 3, 0.14, 0.12."]}, "run_times": {"relaxation_and_ground_state": ["The learned potential PET-OMat, first guess at the structure, which DFT may not use (13 atoms): 13 s on 4 vCPUs (AMD EPYC).", "r²SCAN+U single point, 13 runs: from 7 s (13 atoms, 36 k-points, light settings) to 85 s (26 atoms, 18 k-points, spin-polarised, light settings) on 4 vCPUs (Intel Xeon), summing to 5.8 min.", "r²SCAN+U single point, 6 runs (spin-polarised): from 6 s (26 atoms, 24 k-points, light settings) to 29 s (26 atoms, 96 k-points) on 16 vCPUs (Intel Xeon), summing to 90 s.", "r²SCAN+U relaxation (13 atoms, 48 k-points, spin-polarised, 6 steps): 34 s on 16 vCPUs (Intel Xeon).", "r²SCAN+U single point with band energies, 3 runs (26 atoms, 96 k-points, spin-polarised): from 40 s (bands at 39 k-points) to 70 s (bands at 45 k-points) on 16 vCPUs (Intel Xeon), summing to 2.8 min.", "Together these used 1.7 vCPU-hours."]}}